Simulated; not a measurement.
{"formula": "CuTcO4Br", "space_group": "C2/m", "property": "relaxed structure and formation energy", "method": {"name": "r²SCAN+U (U = 3 eV on Cu)", "program": "dft", "known_error": "On oxides, oxysalts and halides of mono- and divalent Cu in our tests, each left out of the fit of its elements' energies, it missed measured formation enthalpies by 0.02 eV per atom on average. Its competing phases and elements may have used any of our builds. Put on one zero, their energies agreed within 0.13 meV per atom in nine of ten, but about one magnetic run in fifty ended in another state."}, "notes": ["DFT took every step of the relaxation. No distortion of lower symmetry was looked for, except any that an order of spins or orbitals brings, so the crystal may be unstable against one.", "The hull is built from a list of measured and predicted phases of these elements, in the same method. Most of those were relaxed by a learned potential and then loosely by DFT, which in a few left the potential's cell as it was.", "The energies of the metals with a U, and of O₂, F₂ and Cl₂, each have a shift that is fitted to measured formation enthalpies.", "The density takes Tc's mass number as 98.", "A label such as O1 counts that element's sites, in the structure's order.", "Our list of phases has no other structure of this formula, so none was compared.", "Technetium has no stable isotope, so this crystal is radioactive.", "r²SCAN+U puts Cu's and Ag's filled d levels too high, so such a compound's gap is typically 0.8 to 1.5 eV too narrow, and can close."], "caution": "Some of these results are doubtful; see the notes after them.", "structure": {"cell": {"a": 12.393, "b": 6.676, "c": 6.127, "beta": 107.67}, "sites": [["Cu", "4i", 0.1547, 0, 0.1369], ["Tc", "4i", 0.3559, 0, 0.7344], ["O", "4i", 0.2679, 0, 0.457], ["O", "4i", 0.4912, 0, 0.7331], ["O", "8j", 0.1686, 0.287, 0.1249], ["Br", "4i", 0.045, 0, 0.7304]], "relaxed_in": "r²SCAN+U (U = 3 eV on Cu)", "before_relaxation": {"source": "a calculated one from the Alexandria database", "space_group": "C2/m", "cell": {"a": 13.544, "b": 6.705, "c": 6.281, "beta": 110.03}, "sites": [["Cu", "4i", 0.1423, 0, 0.14], ["Tc", "4i", 0.3437, 0, 0.7278], ["O", "4i", 0.2416, 0, 0.4652], ["O", "4i", 0.4619, 0, 0.6866], ["O", "8j", 0.1643, 0.2836, 0.118], ["Br", "4i", 0.035, 0, 0.7343]]}}, "values": {"formation_energy_eV_per_atom": -1.153, "energy_above_hull_meV_per_atom": 75, "band_gap_eV": 0.56, "gap_is_direct": false, "least_direct_gap_eV": 0.65, "density_g_per_cm3": 4.2, "volume_Å3_per_atom": 17.25, "magnetic_order": "none", "dimensions_of_bonding": 3, "is_polar": false, "nearest_neighbours_Å": {"Tc–O": 1.68, "Cu–O": 1.93, "Cu–Br": 2.45}, "neighbours": {"Cu": "3 O (2 at 1.93 and 1 at 2.04 Å) and 2 Br at 2.45 and 2.83 Å [CuO₃Br₂ square pyramid]", "Tc": "4 O (1 at 1.68, 1 at 1.72 and 2 at 1.74 Å) [TcO₄ tetrahedron]", "O1": "1 Tc at 1.72 Å and 1 Cu at 2.04 Å (Tc–O–Cu 176°)", "O2": "1 Tc at 1.68 Å", "O3": "1 Tc at 1.74 Å and 1 Cu at 1.93 Å (Tc–O–Cu 140°)", "Br": "2 Cu at 2.45 and 2.83 Å and 1 Br at 2.70 Å"}, "shortest_distances_of_other_pairs_Å": {"Cu–Tc": 3.44, "Cu–Cu": 3.69}, "lowest_mixture_of_other_formulas": [{"formula": "CuTc2O8", "space_group": "P-1", "share_of_atoms": 0.786, "formation_energy_eV_per_atom": -1.438, "structure_is_by_analogy": true}, {"formula": "CuBr2", "space_group": "C2/m", "share_of_atoms": 0.214, "formation_energy_eV_per_atom": -0.459, "structure_is_from": "the Materials Project"}], "energy_above_that_mixture_meV_per_atom": 75, "lower_form_from_a_second_start": {"space_group": "P-1", "cell": {"a": 6.431, "b": 6.477, "c": 6.753, "alpha": 104.27, "beta": 106.76, "gamma": 103.03}, "sites": [["Cu", "2i", 0.2011, 0.3597, 0.3945], ["Tc", "2i", 0.1802, 0.2298, 0.8519], ["O", "2i", 0.003, 0.0433, 0.2794], ["O", "2i", 0.1269, 0.3506, 0.0824], ["O", "2i", 0.1432, 0.3833, 0.6743], ["O", "2i", 0.4516, 0.2276, 0.9287], ["Br", "2i", 0.4187, 0.7457, 0.53]]}}, "notes_on_the_results": {"notes": ["With a gap as narrow as this crystal's, r²SCAN+U can put the wrong valley lowest, as it does in Ge.", "Through its 3 O and 2 Br, Cu shares an edge with 1 Cu, and corners with 3 Tc. Through its 4 O, Tc shares corners with 3 Cu.", "Started from a learned potential's guess instead, DFT relaxes the crystal into another form, with space group P-1 and 17.67 Å³ per atom, which is 37 meV per atom lower, and which the energy above the hull doesn't count. That form is antiferromagnetic, with moments of up to 0.62 μB within atomic spheres.", "Neighbours in that form: Cu has 3 O (1 at 1.97 and 2 at 2.01 Å) and 2 Br at 2.37 and 2.63 Å [CuO₃Br₂ square pyramid]. Tc has 4 O (1 at 1.68, 2 at 1.73 and 1 at 1.74 Å) [TcO₄ tetrahedron]. O1, O2 and O3 have 1 Tc at 1.73 to 1.74 Å and 1 Cu at 1.97 to 2.01 Å (Tc–O–Cu 132 to 173°). O4 has 1 Tc at 1.68 Å. Br has 2 Cu at 2.37 and 2.63 Å (90° apart). The shortest Cu–Tc distance is 3.43 Å and Cu–Cu 3.54 Å.", "In that form the strongest bonds, judged by their lengths, form layers, and the shortest contact between those is O–O at 3.01 Å.", "The other values and the later notes are of the crystal, and not of that form.", "The formation energy is relative to Cu's fitted energy, hcp Tc, O₂'s fitted energy and solid Br₂.", "No lower state came from starting with parallel or opposed spins.", "Occupations of the d shells' natural orbitals, out of 1 for each spin, with U = 3 eV on Cu: Cu, 0.99 × 3, 0.98, 0.82 in both spins.", "The band gap is indirect, from the zone-boundary point k = (0, 0, 0.5) to the zone-boundary point k = (0.5, 0.5, −0.5). The least direct gap lies at the zone-boundary point k = (0.5, 0.5, −0.5). Here k is in the reciprocal axes of the conventional cell."]}, "run_times": {"relaxation_and_ground_state": ["The learned potential PET-MAD, first guess at the structure, which DFT may not use (14 atoms): 9 s on 4 vCPUs (AMD EPYC).", "r²SCAN+U single point, 16 runs (14 atoms): from 10 s (48 k-points, light settings) to 64 s (72 k-points, spin-polarised, light settings) on 4 vCPUs (Intel Xeon), summing to 7.3 min.", "r²SCAN+U single point, 46 runs: from 6 s (28 atoms, 12 k-points, spin-polarised, light settings) to 35 s (28 atoms, 24 k-points, spin-polarised, light settings) on 16 vCPUs (Intel Xeon), summing to 15 min.", "r²SCAN+U search for the lowest filling of the orbitals, 4 runs (spin-polarised, light settings): from 39 s (28 atoms, 8 k-points) to 2.9 min (14 atoms, 18 k-points) on 4 vCPUs (Intel Xeon), summing to 5.9 min.", "r²SCAN+U relaxation, 17 runs: from 5 s (14 atoms, 48 k-points, 2 steps) to 4.3 min (28 atoms, 108 k-points, spin-polarised, 15 steps) on 16 vCPUs, summing to 20 min.", "r²SCAN+U single point with band energies, 2 runs (14 atoms, 162 k-points): 12 s (bands at 13 k-points) and 15 s (bands at 152 k-points) on 16 vCPUs (Intel Xeon).", "Together these used 10 vCPU-hours."]}}